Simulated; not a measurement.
{"formula": "WMo2O6", "space_group": "P4_2/mnm", "property": "phonon spectrum", "method": {"name": "harmonic phonons by finite displacements in r²SCAN+U", "program": "The DFT code for the forces and phonopy 4.13 for the interpolation, with our own scripts for the force constants and sums", "known_error": "In our tests of r²SCAN on magnetic insulators, mostly with a U, the highest optical frequency at Γ, without any longitudinal shift, was typically 1% from the measured one and at worst 35% (17 crystals), and the entropy, which lacks the spins' part, up to 22% too low (4)."}, "notes": ["The force constants are from frozen waves at 8 distinct wavevectors, on a superlattice that is at least 13 Å across.", "The LO–TO splitting is from Born charges and ε∞ found by perturbation theory with PBEsol+U, on the crystal as relaxed in PBEsol+U, with a U of 4.38 eV on Mo and 6.2 eV on W, so the longitudinal modes and the highest frequency are less sure than the rest.", "The sums over the modes are given whether or not the crystal survives to each temperature, and leave out anharmonicity, thermal expansion and the spins' part.", "An instability between the calculated wavevectors could be missed, as could a weak one to a uniform strain.", "The Debye temperature is that of a Debye spectrum with the same mean frequency, and can lie far from the usual one, which rests on the sound waves.", "The dispersion's lines are in the reciprocal axes of the conventional cell, and run from Γ up to the wave that doubles the primitive cell. A point with * is interpolated, which is least sure for the lowest branches, and can make a real mode imaginary. At ζ = 0 the longitudinal modes have their shift for that direction.", "The values leave out spin–orbit coupling.", "The remaining notes are on the crystal's structure and ground state.", "The gap in r²SCAN+U may be too narrow, but a U on Mo or W can also open a gap in a crystal that is really a metal.", "r²SCAN+U can choose the wrong magnetic order, or give one to a crystal that really has none."], "caution": "The crystal's structure or ground state is in some doubt; see the notes after the results.", "values": {"has_imaginary_modes": false, "highest_frequency_cm-1": 820, "optical_frequencies_at_gamma_cm-1": [83, 83, 131, 155, 155, 156, 201, 214, 225, 225, 228, 228, 249, 252, 254, 262, 272, 272, 282, 282, 288, 288, 298, 320, 320, 361, 400, 403, 417, 419, 419, 435, 435, 491, 491, 498, 507, 507, 509, 521, 602, 602, 604, 611, 611, 648, 652, 668, 732, 815, 819], "frequencies_at_zone_boundary_cm-1": {"Z": [52, 52, 55, 55, 122, 122, 163, 163, 168, 168, 194, 194, 202, 202, 259, 259, 262, 262, 273, 273, 287, 287, 288, 288, 294, 294, 312, 312, 402, 402, 421, 421, 433, 433, 449, 449, 492, 492, 515, 515, 521, 521, 581, 581, 588, 588, 625, 625, 649, 649, 734, 734, 817, 817], "M": [84, 84, 98, 98, 113, 113, 138, 138, 182, 182, 214, 214, 227, 227, 234, 234, 243, 243, 249, 249, 263, 263, 308, 308, 334, 334, 348, 348, 362, 362, 389, 389, 424, 424, 457, 457, 478, 478, 498, 498, 510, 510, 515, 515, 601, 601, 618, 618, 690, 690, 726, 726, 815, 815], "R": [90, 90, 131, 131, 144, 144, 148, 148, 174, 174, 184, 184, 200, 200, 228, 228, 258, 258, 262, 262, 287, 287, 294, 294, 310, 310, 326, 326, 389, 389, 414, 414, 425, 425, 438, 438, 471, 471, 492, 492, 540, 540, 583, 583, 609, 609, 629, 629, 692, 692, 708, 708, 812, 812], "A": [92, 92, 94, 94, 124, 124, 146, 146, 192, 192, 206, 206, 206, 206, 227, 227, 239, 239, 266, 266, 268, 268, 280, 280, 348, 348, 351, 351, 368, 368, 406, 406, 421, 421, 453, 453, 455, 455, 500, 500, 522, 522, 526, 526, 580, 580, 629, 629, 688, 688, 727, 727, 815, 815], "X": [98, 98, 124, 124, 134, 134, 142, 142, 168, 168, 176, 176, 206, 206, 244, 244, 268, 268, 278, 278, 285, 285, 289, 289, 308, 308, 339, 339, 393, 393, 394, 394, 414, 414, 452, 452, 463, 463, 508, 508, 524, 524, 579, 579, 609, 609, 636, 636, 688, 688, 709, 709, 813, 813]}, "dispersion_cm-1": {"(ζ, 0, 0)": {"ζ = 0": [0, 0, 0, 83, 83, 131, 155, 155, 156, 201, 214, 225, 225, 228, 231, 249, 252, 254, 262, 272, 273, 283, 287, 288, 288, 298, 320, 353, 361, 400, 403, 417, 419, 419, 435, 442, 491, 491, 498, 507, 509, 521, 534, 602, 604, 611, 611, 648, 652, 668, 732, 746, 815, 819], "ζ = 1/4*": [53, 88, 97, 100, 107, 123, 144, 156, 158, 181, 190, 196, 200, 233, 249, 253, 259, 268, 269, 273, 275, 284, 291, 298, 301, 306, 311, 354, 365, 396, 397, 411, 419, 420, 445, 447, 472, 476, 507, 512, 520, 526, 549, 578, 610, 610, 634, 645, 657, 673, 716, 740, 812, 819], "ζ = 1/2": [98, 98, 124, 124, 134, 134, 142, 142, 168, 168, 176, 176, 206, 206, 244, 244, 268, 268, 278, 278, 285, 285, 289, 289, 308, 308, 339, 339, 393, 393, 394, 394, 414, 414, 452, 452, 463, 463, 508, 508, 524, 524, 579, 579, 609, 609, 636, 636, 688, 688, 709, 709, 813, 813]}, "(ζ, ζ, 0)": {"ζ = 0": [0, 0, 0, 83, 83, 131, 155, 155, 156, 201, 214, 225, 225, 228, 231, 249, 252, 254, 262, 272, 273, 283, 287, 288, 288, 298, 320, 353, 361, 400, 403, 417, 419, 419, 435, 442, 491, 491, 498, 507, 509, 521, 534, 602, 604, 611, 611, 648, 652, 668, 732, 746, 815, 819], "ζ = 1/4": [52, 72, 93, 124, 127, 140, 143, 143, 170, 174, 186, 198, 212, 213, 235, 252, 255, 264, 264, 271, 279, 282, 297, 305, 309, 309, 312, 362, 372, 383, 393, 409, 414, 421, 448, 452, 465, 492, 494, 506, 509, 525, 525, 601, 602, 609, 615, 634, 676, 687, 707, 741, 811, 818], "ζ = 1/2": [84, 84, 98, 98, 113, 113, 138, 138, 182, 182, 214, 214, 227, 227, 234, 234, 243, 243, 249, 249, 263, 263, 308, 308, 334, 334, 348, 348, 362, 362, 389, 389, 424, 424, 457, 457, 478, 478, 498, 498, 510, 510, 515, 515, 601, 601, 618, 618, 690, 690, 726, 726, 815, 815]}, "(0, 0, ζ)": {"ζ = 0": [0, 0, 0, 83, 83, 131, 155, 155, 156, 201, 214, 225, 225, 228, 228, 249, 254, 262, 266, 272, 272, 283, 283, 288, 288, 298, 320, 320, 400, 403, 417, 419, 419, 435, 435, 491, 491, 497, 507, 507, 509, 521, 553, 602, 602, 604, 611, 611, 648, 652, 727, 732, 815, 819], "ζ = 1/4*": [27, 27, 64, 74, 74, 142, 158, 158, 160, 185, 197, 206, 206, 233, 246, 246, 259, 270, 270, 272, 275, 284, 284, 291, 291, 296, 317, 317, 401, 402, 420, 420, 427, 434, 434, 476, 491, 491, 511, 511, 517, 521, 567, 589, 589, 601, 620, 620, 648, 651, 730, 734, 815, 819], "ζ = 1/2": [52, 52, 55, 55, 122, 122, 163, 163, 168, 168, 194, 194, 202, 202, 259, 259, 262, 262, 273, 273, 287, 287, 288, 288, 294, 294, 312, 312, 402, 402, 421, 421, 433, 433, 449, 449, 492, 492, 515, 515, 521, 521, 581, 581, 588, 588, 625, 625, 649, 649, 734, 734, 817, 817]}}, "density_of_states": {"bin_width_cm-1": 50, "percent_of_modes": [0, 4, 8, 10, 7, 15, 7, 5, 9, 7, 7, 3, 7, 3, 4, 0, 4]}, "mean_frequency_cm-1": 377, "mean_frequency_by_element_cm-1": {"W": 188, "Mo": 225, "O": 460}, "debye_temperature_of_the_mean_frequency_K": 724, "widest_gap_cm-1": 64, "branch_groups": [{"branches": 52, "range_cm-1": [0, 747], "kinetic_energy_percent": {"O": 65, "Mo": 23, "W": 12}}, {"branches": 2, "range_cm-1": [811, 820], "kinetic_energy_percent": {"O": 99}}], "zero_point_energy_meV_per_atom": 70.2, "vibrational_free_energy_meV_per_atom": {"50 K": 70, "100 K": 69, "200 K": 61, "298 K": 46, "600 K": -34, "1000 K": -196}, "vibrational_entropy_J_per_K_mol_atoms": {"50 K": 0.9, "100 K": 3.8, "200 K": 11.1, "298 K": 17.8, "600 K": 32.5, "1000 K": 44.6}, "isochoric_heat_capacity_J_per_K_mol_atoms": {"50 K": 2.1, "100 K": 6.9, "200 K": 14.5, "298 K": 18.6, "600 K": 23.0, "1000 K": 24.2}, "isochoric_specific_heat_at_298_K_J_per_g_K": 0.356, "mean_on_site_force_constant_N_per_m": {"W": 549, "Mo": 344, "O": 230}, "rms_displacement_along_one_axis_at_298_K_Å": {"W": 0.055, "Mo": 0.057, "O": 0.076}, "rms_displacement_along_one_axis_at_0_K_Å": {"W": 0.026, "Mo": 0.031, "O": 0.054}, "rms_displacement_by_axis_at_298_K_Å": {"W": {"c": 0.053, "perpendicular to c": 0.056}, "Mo": {"c": 0.055, "perpendicular to c": 0.058}, "O": {"c": 0.069, "perpendicular to c": 0.079}}}, "structure": {"cell": {"a": 4.776, "c": 9.368}, "sites": [["W", "2a", 0, 0, 0], ["Mo", "4e", 0, 0, 0.3359], ["O", "4f", 0.2873, 0.2873, 0], ["O", "8j", 0.3106, 0.3106, 0.3477]], "relaxed_in": "r²SCAN+U (U = 3 eV on W and 2.7 eV on Mo)", "starting_structure": "a calculated one from the Alexandria database"}, "ground_state": {"method": "r²SCAN+U", "program": "dft", "energy_above_hull_meV_per_atom": 0, "magnetic_order": "antiferromagnetic"}, "notes_on_the_results": {"notes": ["The optical frequencies at Γ are without the shift of the longitudinal modes, which takes none above the highest.", "The zone's boundary is listed only where a wave doubles the cell. The softest mode there has 42% of its kinetic energy on W, 38% on Mo and 20% on O, and moves the atoms mostly perpendicular to c.", "The forces are those of its calculated antiferromagnetic order at 0 K.", "The remaining notes are on the crystal's structure and ground state.", "A U works against bonds between atoms of Mo or W, and favours moments in their place. In this crystal, atoms of Mo or W have moments, and their polyhedra share edges or faces. Not all such neighbours really bond. But if these do, their moments, their couplings and the gap may be false, and a form with shorter bonds may be more stable. An oxide may also seem much more stable than it is: of 36 with such moments, the U lowered the energy above the hull in 28, and by over 100 meV per atom in 11."]}, "run_times": {"this_property": ["r²SCAN+U single point (18 atoms, 128 k-points, spin-polarised): 68 s on 4 vCPUs (AMD EPYC).", "r²SCAN+U single point, 25 runs (spin-polarised): from 22 s (18 atoms, 128 k-points) to 3.1 min (36 atoms, 64 k-points) on 16 vCPUs, summing to 25 min.", "r²SCAN+U single point, 34 runs (spin-polarised): from 81 s (36 atoms, 64 k-points) to 6.2 min (72 atoms, 32 k-points) on 16 vCPUs, summing to 99 min.", "PBEsol+U single point, 2 runs (18 atoms, spin-polarised): 19 s (75 k-points) and 40 s (192 k-points) on 4 vCPUs (AMD EPYC).", "PBEsol+U relaxation (18 atoms, 75 k-points, spin-polarised, 6 steps): 10 s on 16 vCPUs (AMD EPYC).", "PBEsol+U single point with band energies (18 atoms, 192 k-points, bands at 46 k-points, spin-polarised): 20 s on 16 vCPUs (AMD EPYC).", "PBEsol+U single point with band energies, 4 runs (18 atoms, 192 k-points, spin-polarised): from 40 s (bands at 7 k-points) to 56 s (bands at 21 k-points) on 4 vCPUs (AMD EPYC), summing to 3.0 min.", "PBEsol+U DFPT permittivity and Born charges with their ground state (18 atoms, 64 k-points, 240-point k-mesh for the field's response in a reduced basis, spin-polarised): 3.8 min on 16 vCPUs (AMD EPYC).", "phonopy, phonon spectrum and thermal properties from given force constants (18 atoms): 3 s on 4 vCPUs (AMD EPYC).", "phonopy, phonon density of states from given force constants (18 atoms): 2 s on 4 vCPUs (AMD EPYC).", "phonopy, phonon dispersion from given force constants (18 atoms): 2 s on 4 vCPUs (AMD EPYC).", "Together these used 35 vCPU-hours."]}}